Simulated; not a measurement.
{"formula": "Rb3Mn2F7", "space_group": "I4/mmm", "property": "relaxed structure and formation energy", "method": {"name": "r²SCAN+U (U = 1.7 eV on Mn)", "program": "dft", "known_error": "On oxides and halides with a U in our tests, it missed measured formation enthalpies by 0.03 eV per atom and volumes by 1% on average. Its competing phases and elements may have used any of our builds. Put on one zero, their energies agreed within 0.13 meV per atom in nine of ten, but about one magnetic run in fifty ended in another state."}, "notes": ["A learned potential took the relaxation's first steps, and DFT finished it. No distortion of lower symmetry was looked for, except any that an order of spins or orbitals brings, so the crystal may be unstable against one.", "The hull is built from a list of measured and predicted phases of these elements, in the same method. Most of those were relaxed by a learned potential and then loosely by DFT, which in a few left the potential's cell as it was.", "The energies of the metals with a U, and of O₂, F₂ and Cl₂, each have a shift that is fitted to measured formation enthalpies.", "In our tests on fluorides of Cr and Co, the method favoured the metal's higher valence by about 0.2 eV per metal atom, which bears on the energy above the hull.", "A label such as Rb1 counts that element's sites, in the structure's order.", "The formation energy is relative to bcc Rb, Mn's fitted energy and F₂'s fitted energy.", "Our list of phases has no other structure of this formula, so none was compared.", "Its gap is called direct or indirect in the zone of the magnetic cell, which is twice as large as the crystal's primitive cell and folds its bands.", "In our tests on five chlorides and bromides, the gap in r²SCAN with a U was up to 1.5 eV too narrow. We have tested no fluoride, whose gap may be several eV too narrow.", "r²SCAN+U can choose the wrong magnetic order, or give one to a crystal that really has none."], "structure": {"cell": {"a": 4.242, "c": 22.304}, "sites": [["Rb", "2a", 0, 0, 0], ["Rb", "4e", 0, 0, 0.1853], ["Mn", "4e", 0, 0, 0.4043], ["F", "2b", 0, 0, 0.5], ["F", "4e", 0, 0, 0.3101], ["F", "8g", 0, 0.5, 0.0947]], "relaxed_in": "r²SCAN+U (U = 1.7 eV on Mn)", "before_relaxation": {"source": "a calculated one, made by putting other elements into a structure from the Materials Project or the Crystallography Open Database and relaxing it with the learned potential PET-OMat", "space_group": "I4/mmm", "cell": {"a": 4.309, "c": 22.708}, "sites": [["Rb", "2a", 0, 0, 0], ["Rb", "4e", 0, 0, 0.1857], ["Mn", "4e", 0, 0, 0.4043], ["F", "2b", 0, 0, 0.5], ["F", "4e", 0, 0, 0.3103], ["F", "8g", 0, 0.5, 0.0948]]}}, "values": {"formation_energy_eV_per_atom": -3.022, "energy_above_hull_meV_per_atom": 0, "band_gap_eV": 4.15, "gap_is_direct": false, "least_direct_gap_eV": 4.19, "density_g_per_cm3": 4.13, "volume_Å3_per_atom": 16.72, "magnetic_order": "antiferromagnetic", "kind_of_order_is_decided_in_this_method": true, "net_moment_μB_per_formula_unit": 0.0, "dimensions_of_bonding": 3, "is_polar": false, "nearest_neighbours_Å": {"Mn–F": 2.1, "Rb–F": 2.78}, "neighbours": {"Rb1": "12 F (8 at 2.99 and 4 at 3.00 Å) [RbF₁₂ cuboctahedron]", "Rb2": "9 F (1 at 2.78, 4 at 2.93 and 4 at 3.00 Å)", "Mn": "6 F (1 at 2.10, 4 at 2.12 and 1 at 2.13 Å) [MnF₆ octahedron]", "F1": "2 Mn at 2.13 Å (180° apart) and 4 Rb at 3.00 Å", "F2": "1 Mn at 2.10 Å and 5 Rb (1 at 2.78 and 4 at 3.00 Å)", "F3": "2 Mn at 2.12 Å (179° apart) and 4 Rb (2 at 2.93 and 2 at 2.99 Å)"}, "shortest_distances_of_other_pairs_Å": {"Rb–Mn": 3.6}, "lowest_mixture_of_other_formulas": [{"formula": "Rb4Mn3F10", "space_group": "I4/mmm", "share_of_atoms": 0.708, "formation_energy_eV_per_atom": -3.028, "structure_is_from": "Alexandria"}, {"formula": "Rb2MnF4", "space_group": "I4/mmm", "share_of_atoms": 0.292, "formation_energy_eV_per_atom": -3.006, "structure_is_from": "the Materials Project"}], "energy_above_that_mixture_meV_per_atom": 0}, "notes_on_the_results": {"notes": ["Through its 6 F, Mn shares corners with 5 Mn (Mn–F–Mn 179 to 180°). That count leaves out Rb.", "The relaxed crystal is itself among the listed phases, one built by analogy with a form of K₃Mn₂F₇.", "Occupations of the d shells' natural orbitals, out of 1 for each spin, with U = 1.7 eV on Mn: Mn, majority 1.00 × 3, 0.99 × 2 and minority 0.08, 0.07, 0.03 × 3."]}, "run_times": {"relaxation_and_ground_state": ["r²SCAN+U single point, 14 runs (spin-polarised): from 5 s (12 atoms, 72 k-points, light settings) to 36 s (24 atoms, 100 k-points) on 4 vCPUs, summing to 4.1 min.", "r²SCAN+U relaxation (12 atoms, 49 k-points, spin-polarised, 6 steps): 17 s on 4 vCPUs (Intel Xeon 6975P-C).", "r²SCAN+U single point with band energies, 2 runs (24 atoms, 100 k-points, spin-polarised): 87 s (bands at 30 k-points) and 2.0 min (bands at 49 k-points) on 4 vCPUs (Intel Xeon 6975P-C).", "Together these used 31 vCPU-minutes."]}}